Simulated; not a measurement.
{"title": "Selective deposition: a molecule's loss from a full layer of IMe [1,3-dimethylimidazol-2-ylidene] on bare Cu(111), by H₂ [hydrogen]", "notation": "A star marks what is bound to the surface. Where an atom or a bond is called the face's, it may be the layer's.", "scope": "Only a few sorts of loss were searched, and “the by-product” is whatever leaves the layer. The co-reactant has to react within the layer. Any that splits elsewhere on the metal and diffuses in is left out. No other isomer of what leaves was searched.", "series": [{"series": "Selective deposition: a molecule's loss from a layer of IMe [1,3-dimethylimidazol-2-ylidene] on each surface, by H₂ [hydrogen]", "what_changes": "the surface"}, {"series": "Selective deposition: a molecule's loss from a layer of each inhibitor on bare Cu(111), by H₂ [hydrogen]", "what_changes": "the inhibitor"}, {"series": "Selective deposition: a molecule's loss from a layer of IMe [1,3-dimethylimidazol-2-ylidene] on bare Cu(111), by each co-reactant", "what_changes": "the co-reactant"}], "method": {"slab": "The slab was cut from the bulk crystal, with 4 atomic layers. The lowest 2 are held at the bulk's places. Its pattern was then repeated in a wider cell. It carries a layer of C₅H₇N₂ from IMe, held by C–Cu bonds (IMe → C₅H₇N₂* + ½ H₂), with 5 in the cell, or 3.4 per nm². Learned potentials proposed that packing, and it's full by our own criterion. For each sort of loss up to three molecules were tried, from the half that the potential finds better held (or the nearest pairs, for a disulfide), and the easiest is given. A weaker one may go sooner, and the last ones later. For this record DFT relaxed all but the 54 held atoms of the slab's 178 (Cu₁₀₈C₂₅H₃₅N₁₀), in a periodic cell of 13.08 by 13.08 Å at 120° (1.48 nm²) that is 27.5 Å high.", "dft": "Plane-wave PAW DFT, with a cutoff of 510 eV (around which the plane waves fade out), a 2×2 mesh of k-points shifted from Γ by 0.5 and 0.5 of a step, Gaussian smearing of 0.2 eV and a dipole correction. Each gas is one molecule in a box, at the same cutoff. Structures were converged on r²SCAN+rVV10's own forces, to 0.03 eV/Å unless a doubt says otherwise, by our optimiser, in which a learned potential only chooses the next point. Each energy is then a single point with a search for lower electronic states, magnetic ones included. The values in optB88-vdW, rev-vdW-DF2 and RPBE are such single points on r²SCAN+rVV10's structures, and not those methods' own minima or saddles. RPBE has no dispersion term, so can put a state that dispersion binds, as it does a large adsorbed molecule, far too high.", "search_for_poses": "The bound state is the lowest unreacted one that the searches for reactions met, so only places near the reacting sites were tried.", "search_for_reactions": "The sorts of reaction were chosen by rule, from the molecule's groups and the face's sites. Each was searched with the potential PET-MAD (PET-MAD-S 1.6, learned from r²SCAN without spin), with D3(BJ) added, from many docked starts at a few sites of each kind, by climbing from half-made bonds and by driving them. DFT followed the likeliest paths of the likeliest sorts, going by their tops and by how firmly their products are held. A product is its own path's, and a lower one may lie at another site. A saddle has a negative curvature in DFT, and was followed down on both sides. No barrier was searched for between the gas, the bound state and a path's own start. A lower path, or another reaction altogether, may exist.", "warnings": "The optimiser's points go through the program's interface for dynamics, which can warn of a trajectory's energy whenever the search jumps to an unrelated structure. A real change of electronic state at a given structure shows against its single point, and is then listed as a doubt.", "states": "All of these are r²SCAN+rVV10's, unless a key names another method. An atom's number is its place in the cell, and a bonded neighbour is any atom within about 1.3 times the sum of the covalent radii, which at a saddle can be a mere contact. Energies count from the surface before the step, with any arriving gas far away. An imaginary wavenumber is from DFT's curvature along a direction that the optimiser's model gave, so its size is a lower limit. Where a molecule has no bound empty level, its LUMO is a state of its box. The dipole is the whole cell's, and is positive where its positive end is on top. Lists of vibrations hold the other atoms still, and so can give a smaller imaginary one. Positions are those of the molecule and the atoms that hold it, with the vacuum along +z."}, "known_errors": ["This method's transition states missed our check against measurements: r²SCAN+rVV10 put 18 of 19, mostly of small molecules on silicon and metals, lower against the gas than experiments do, and was off by 0.38 eV on average (76% of their mean size, or 3.7 decades in a rate at 250 °C), and rev-vdW-DF2 by 0.30 eV (59%). A second check judged r²SCAN+rVV10's mean errors by pass marks that we fixed beforehand. Its measurements are mostly of small molecules, and its desorptions mostly of weakly bound ones, near 200 K. The 55 free-energy barriers to desorption from metals were 22% off, mostly too high, which passes, but is no better than guessing one value for all (rev-vdW-DF2 was 30% off, mostly too low, and misses). Without Au and Ag r²SCAN+rVV10's error is 32%, which would miss. The 31 on bare oxides and graphite were 18% off, which passes (rev-vdW-DF2 was 29% off, and misses). The 20 prefactors of desorption were 1.5 decades off, mostly too high, which only just passes, but is no better than guessing one value for all. The 16 free-energy barriers to a first reaction on metals were 26% off, mostly too low, which misses (rev-vdW-DF2 was 26% off, mostly too low, and misses). The 14 free-energy barriers to a layer's decomposition on metals were 51% off, mostly too high, which misses, and is no better than guessing one value for all (rev-vdW-DF2 was 50% off, and misses). The worst was four times too high, in a perfect layer that left its fragments no free site, and 3 more layers gave no value. The 10 chances that a precursor reacts at a collision were 4.2 decades off, too high in 8, which misses, and is no better than guessing one value for all (rev-vdW-DF2 was 4.0 decades off, too high in 8, and misses). About half of those references are our estimates from the dose that saturates a face, whereas the calculation is for its best site. The 12 chances that H₂ or CH₄ reacts at a collision with a metal were 1.6 decades off, too high in 12, which passes (rev-vdW-DF2 was 1.0 decades off, too high in 10, and passes). The 43 full layers' densities were 27% off, which misses. On metals the outcome was right for 42 of 43 molecules that react on heating, and 18 of 27 that leave whole, which misses. Another 5 of its slowest cases hadn't ended. No rate was checked for a precursor of Mo, Ru or Hf, on a native oxide, or for any precursor on a layer.", "Outside the rates, energies are electronic ones, extrapolated to no smearing, with no zero-point, thermal or entropy terms and no spin–orbit coupling. They hold for this slab and coverage, and the slab's size wasn't varied for this case.", "The layer is one small, perfect patch, and its neighbours' rearranging adds noise to every energy. A molecule beside a gap, a step or an earlier loss may go much sooner. One that has made further bonds to the face or to its neighbours, which this layer leaves out, may go much later.", "These are calculated steps on ideal slabs, and no forecast of whether or where a film grows, even where the methods agree. A rule that we built on such steps called 22 of 50 published cases of selective deposition rightly (44%), where always saying “no selectivity” gets 25."], "doubts": ["Some of these results are doubtful; see the notes after them."], "binding": {"value": {"quantity": "adsorption energy, which is negative where it binds. With its sign turned it's the barrier to desorption, if none lies in the way of adsorption", "eV": {"r²SCAN+rVV10": -0.05, "optB88-vdW": -0.09, "rev-vdW-DF2": -0.06, "RPBE": 0.02}, "agreement": "The slab's 3 methods with dispersion agree on the sign, and span 0.04 eV, about a value near zero."}, "held_by": "no bond or hydrogen bond, going by distances", "shortest_distances_Å": {"its H to the face's H": 2.51}, "states": {"the surface alone": {"bonded_neighbours_Å": {"H118": "C111 1.08", "H136": "C128 1.09"}, "bader_charges_e": {"H118": 0.06, "H136": 0.06}, "work_function_eV": 1.78, "dipole_e_Å": 2.6}, "the free molecule": {"bonded_neighbours_Å": {"H179": "H180 0.74"}, "bader_charges_e": {"H179": 0.0}, "homo_lumo_gap_eV": {"r²SCAN+rVV10": 10.91}}, "the bound molecule": {"bonded_neighbours_Å": {"H118": "C111 1.08", "H136": "C128 1.09", "H179": "H180 0.74"}, "bader_charges_e": {"H118": 0.06, "H136": 0.0, "H179": 0.01, "sum over the atoms from the gas": -0.01}, "work_function_eV": 1.8, "dipole_e_Å": 2.59}}, "vibrations": {"method": "r²SCAN+rVV10, harmonic, with imaginary wavenumbers written as negative", "moving_atoms": "H2", "zero_point_energy_less_the_reactants_eV": 0.04, "wavenumbers_per_cm": [4374, 283, 186, 153, 91, 55]}, "positions_Å": "C111 5.17 4.99 16.21; H118 5.53 5.80 16.82; C128 6.65 10.25 15.16; H136 7.22 9.77 15.95; H179 6.72 7.86 17.61; H180 6.11 8.11 17.96"}, "reactions": [{"sort": "the group's replacement by the co-reactant", "equation": "C₅H₇N₂* + H₂ → IMe + H*", "reacting_bonds": {"where_the_path's_search_began": "at a Cu atom bonded to nine Cu, for the first molecule that was tried", "bonds_to_form": ["H180–C109"], "bonds_to_break": ["H179–H180"], "pairs_that_the_search_drew_together": ["H179–Cu108"], "bonds_free_to_break_or_stay": ["C109–Cu89", "C109–Cu107", "C115–Cu88"]}, "outcome": "Two saddles were found on the path. The product has a lower form, which a learned potential found and DFT relaxed, and the way to it wasn't calculated.", "doubts": ["Some of these results are doubtful; see the notes after them."], "values": [{"quantity": "barrier, from the bound molecule to the highest saddle", "eV": {"r²SCAN+rVV10": 0.76, "optB88-vdW": 1.09, "rev-vdW-DF2": 0.95, "RPBE": 1.21}, "agreement": "The slab's 3 methods with dispersion span 0.33 eV, or 43% of r²SCAN+rVV10's value."}, {"quantity": "energy of the highest saddle, from the reactants apart", "eV": {"r²SCAN+rVV10": 0.7, "optB88-vdW": 1.0, "rev-vdW-DF2": 0.89, "RPBE": 1.23}, "agreement": "The slab's 3 methods with dispersion agree on the sign, and span 0.30 eV, or 43% of r²SCAN+rVV10's value. RPBE, without dispersion, has the same sign as r²SCAN+rVV10."}, {"quantity": "largest rise to a saddle on the path itself, between the two states that give it in r²SCAN+rVV10", "definition": "The energy of saddle 2 less that of intermediate 1. It's the path's largest rise from a minimum to a later saddle.", "eV": {"r²SCAN+rVV10": 0.98, "optB88-vdW": 0.84, "rev-vdW-DF2": 0.83, "RPBE": 0.83}, "agreement": "The slab's 3 methods with dispersion span 0.15 eV, or 15% of r²SCAN+rVV10's value."}, {"quantity": "reaction energy with all the products on the surface, from the reactants apart", "eV": {"r²SCAN+rVV10": -0.83, "optB88-vdW": -0.76, "rev-vdW-DF2": -0.75, "RPBE": -0.63}, "agreement": "The slab's 3 methods with dispersion agree on the sign, and span 0.08 eV, or 10% of r²SCAN+rVV10's value. RPBE, without dispersion, has the same sign as r²SCAN+rVV10."}, {"quantity": "reaction energy with the by-product in the gas, from the reactants apart", "eV": {"r²SCAN+rVV10": 0.51, "optB88-vdW": 0.55, "rev-vdW-DF2": 0.37, "RPBE": -1.35}, "agreement": "The slab's 3 methods with dispersion agree on the sign, and span 0.18 eV, or 35% of r²SCAN+rVV10's value. RPBE, without dispersion, has the opposite sign to r²SCAN+rVV10."}, {"quantity": "the same, with the product in its settled form", "eV": {"r²SCAN+rVV10": 0.39, "optB88-vdW": 0.42, "rev-vdW-DF2": 0.25, "RPBE": -1.46}, "agreement": "The slab's 3 methods with dispersion agree on the sign, and span 0.17 eV, or 44% of r²SCAN+rVV10's value. RPBE, without dispersion, has the opposite sign to r²SCAN+rVV10."}, {"quantity": "desorption energy of the by-product, which includes the surface's relaxation afterwards, with no barrier searched for", "eV": {"r²SCAN+rVV10": 1.35, "optB88-vdW": 1.31, "rev-vdW-DF2": 1.12, "RPBE": -0.72}, "agreement": "The slab's 3 methods with dispersion agree on the sign, and span 0.23 eV, or 17% of r²SCAN+rVV10's value. RPBE, without dispersion, has the opposite sign to r²SCAN+rVV10."}], "states": [{"state": "the path's start", "is": "a minimum", "energy_eV": 0.46, "lengths_Å": {"H180–C109": 2.67, "H179–H180": 0.78, "H179–Cu108": 2.96, "C109–Cu89": 2.3, "C109–Cu107": 2.12, "C115–Cu88": 1.96}, "other_bonds_since_the_reactants": "Cu106–H179 and Cu106–H180 formed"}, {"state": "saddle 1", "is": "a saddle", "energy_eV": 0.7, "lengths_Å": {"H180–C109": 2.62, "H179–H180": 1.07, "H179–Cu108": 1.99, "C109–Cu89": 2.19, "C109–Cu107": 2.21, "C115–Cu88": 1.96}, "angles_deg": {"H179–H180–C109": 91, "Cu89–C109–H180": 101, "Cu107–C109–H180": 46}, "imaginary_wavenumber_per_cm": 984, "bonded_neighbours_Å": {"Cu88": "C115 1.96, 9 Cu at 2.45 to 2.68", "Cu89": "C109 2.19, 9 Cu at 2.41 to 2.65", "Cu107": "C109 2.21, 9 Cu at 2.41 to 2.66", "Cu108": "9 Cu at 2.40 to 2.60", "C109": "H117 1.09, H116 1.11, N110 1.45, Cu89 2.19, Cu107 2.21", "C115": "N110 1.36, N113 1.37, Cu88 1.96", "H179": "Cu106 1.60", "H180": "Cu106 1.59"}, "bader_charges_e": {"Cu88": 0.17, "Cu89": 0.11, "Cu107": 0.15, "Cu108": 0.04, "C109": 0.07, "C115": 0.8, "H179": -0.12, "H180": -0.11}, "work_function_eV": 1.76, "dipole_e_Å": 2.61, "other_bonds_since_the_reactants": "Cu106–H179 and Cu106–H180 formed"}, {"state": "intermediate 1", "is": "a minimum", "energy_eV": -0.37, "lengths_Å": {"H180–C109": 2.87, "H179–H180": 2.57, "H179–Cu108": 1.69, "C109–Cu89": 2.21, "C109–Cu107": 2.17, "C115–Cu88": 1.96}, "bonded_neighbours_Å": {"Cu88": "C115 1.96, 9 Cu at 2.46 to 2.67", "Cu89": "C109 2.21, 9 Cu at 2.40 to 2.64", "Cu107": "H180 1.70, C109 2.17, 9 Cu at 2.40 to 2.67", "Cu108": "H179 1.69, 9 Cu at 2.40 to 2.57", "C109": "H117 1.09, H116 1.10, N110 1.46, Cu107 2.17, Cu89 2.21", "C115": "N110 1.36, N113 1.37, Cu88 1.96", "H179": "Cu108 1.69, Cu106 1.71, Cu90 1.72", "H180": "Cu105 1.67, Cu106 1.70, Cu107 1.70"}, "bader_charges_e": {"Cu88": 0.16, "Cu89": 0.1, "Cu107": 0.22, "Cu108": 0.11, "C109": 0.07, "C115": 0.8, "H179": -0.32, "H180": -0.31}, "work_function_eV": 1.77, "dipole_e_Å": 2.6, "other_bonds_since_the_reactants": "Cu90–H179, Cu105–H180, Cu106–H179, Cu106–H180 and Cu107–H180 formed"}, {"state": "saddle 2", "is": "a saddle", "energy_eV": 0.61, "lengths_Å": {"H180–C109": 1.67, "H179–H180": 2.74, "H179–Cu108": 1.69, "C109–Cu89": 3.12, "C109–Cu107": 2.18, "C115–Cu88": 1.97}, "angles_deg": {"H179–H180–C109": 80, "Cu89–C109–H180": 97, "Cu107–C109–H180": 45}, "imaginary_wavenumber_per_cm": 1166, "bonded_neighbours_Å": {"Cu88": "C115 1.97, 9 Cu at 2.50 to 2.74", "Cu89": "9 Cu at 2.43 to 2.61", "Cu107": "H180 1.56, C109 2.18, 9 Cu at 2.48 to 2.58", "Cu108": "H179 1.69, 9 Cu at 2.41 to 2.57", "C109": "H117 1.09, H116 1.09, N110 1.43, Cu107 2.18", "C115": "N110 1.37, N113 1.38, Cu88 1.97", "H179": "Cu108 1.69, Cu106 1.71, Cu90 1.75", "H180": "Cu107 1.56"}, "bader_charges_e": {"Cu88": 0.15, "Cu89": -0.04, "Cu107": 0.13, "Cu108": 0.1, "C109": 0.23, "C115": 0.76, "H179": -0.33, "H180": -0.07}, "work_function_eV": 1.75, "dipole_e_Å": 2.62, "other_bonds_since_the_reactants": "Cu90–H179 and Cu106–H179 formed"}, {"state": "the path's end", "is": "a minimum", "energy_eV": -0.83, "lengths_Å": {"H180–C109": 1.09, "H179–H180": 2.7, "H179–Cu108": 1.68, "C109–Cu89": 3.08, "C109–Cu107": 3.31, "C115–Cu88": 1.99}, "bonded_neighbours_Å": {"Cu88": "C115 1.99, 8 Cu at 2.53 to 2.83", "Cu89": "9 Cu at 2.44 to 2.59", "Cu107": "9 Cu at 2.43 to 2.54", "Cu108": "H179 1.68, 9 Cu at 2.44 to 2.62", "C109": "H117 1.09, H180 1.09, H116 1.09, N110 1.44", "C115": "N110 1.37, N113 1.37, Cu88 1.99", "H179": "Cu108 1.68, Cu106 1.70, Cu90 1.80", "H180": "C109 1.09"}, "bader_charges_e": {"Cu88": 0.17, "Cu89": -0.05, "Cu107": -0.05, "Cu108": 0.07, "C109": 0.37, "C115": 0.78, "H179": -0.33, "H180": 0.04}, "work_function_eV": 1.68, "dipole_e_Å": 2.68, "other_bonds_since_the_reactants": "Cu90–H179 and Cu106–H179 formed"}, {"state": "the surface after the step", "is": "a minimum", "lengths_Å": {"H179–Cu108": 1.67}, "bonded_neighbours_Å": {"Cu88": "9 Cu at 2.47 to 2.53", "Cu89": "9 Cu at 2.46 to 2.56", "Cu107": "9 Cu at 2.47 to 2.52", "Cu108": "H179 1.67, 9 Cu at 2.48 to 2.65", "H179": "Cu108 1.67, Cu106 1.69, Cu90 1.79"}, "bader_charges_e": {"Cu88": -0.06, "Cu89": -0.05, "Cu107": -0.05, "Cu108": 0.09, "H179": -0.32}, "work_function_eV": 2.12, "dipole_e_Å": 2.33, "other_bonds_since_the_reactants": "Cu90–H179 and Cu106–H179 formed"}, {"state": "the leaving gas", "is": "a molecule of C₅H₈N₂", "lengths_Å": {"H180–C109": 1.09}, "bonded_neighbours_Å": {"C109": "H180 1.09, H116 1.09, H117 1.09, N110 1.45", "C115": "N113 1.36, N110 1.36", "H180": "C109 1.09"}, "bader_charges_e": {"C109": 0.41, "C115": 0.79, "H180": 0.05}, "homo_lumo_gap_eV": {"r²SCAN+rVV10": 4.91}}, {"state": "the settled product", "bonded_neighbours_Å": {"Cu88": "9 Cu at 2.49 to 2.52", "Cu89": "9 Cu at 2.45 to 2.55", "Cu107": "H179 1.75, 9 Cu at 2.49 to 2.58", "Cu108": "H179 1.72, 9 Cu at 2.47 to 2.61", "H179": "Cu108 1.72, Cu106 1.73, Cu107 1.75"}, "bader_charges_e": {"Cu88": -0.06, "Cu89": -0.04, "Cu107": 0.06, "Cu108": 0.1, "H179": -0.33}, "work_function_eV": 2.13, "dipole_e_Å": 2.32}], "vibrations_at_its_top": {"method": "r²SCAN+rVV10, harmonic, with imaginary wavenumbers written as negative", "moving_atoms": "C5H9N2", "zero_point_energy_less_the_reactants_eV": 0.01, "wavenumbers_per_cm": [3260, 3238, 3103, 3050, 3034, 2967, 2893, 1591, 1577, 1513, 1491, 1463, 1454, 1429, 1409, 1352, 1346, 1314, 1233, 1177, 1139, 1127, 1103, 1073, 1034, 1021, 800, 766, 702, 652, 638, 623, 614, 597, 550, 454, 375, 276, 239, 226, 199, 193, 165, 139, 111, 70, 47, -986]}, "positions_Å": {"saddle 1": "Cu88 4.99 3.62 12.33; Cu89 7.22 5.04 12.16; Cu106 5.09 8.79 12.07; Cu107 5.12 6.22 12.30; Cu108 7.32 7.59 12.08; C109 6.33 5.66 14.07; N110 5.52 4.74 14.85; C111 5.37 4.75 16.22; C112 4.62 3.67 16.53; N113 4.33 3.03 15.35; C114 3.57 1.79 15.31; C115 4.88 3.69 14.28; H116 7.37 5.28 14.14; H117 6.37 6.62 14.59; H118 5.82 5.52 16.83; H119 4.25 3.32 17.48; H120 2.68 1.89 15.94; H121 3.27 1.59 14.28; H122 4.18 0.96 15.67; H179 6.00 8.39 13.33; H180 5.08 7.84 13.35", "the surface after the step": "Cu88 5.07 3.76 12.14; Cu89 7.23 5.01 12.11; Cu90 7.24 9.99 12.09; Cu106 5.09 8.74 12.12; Cu107 5.07 6.23 12.12; Cu108 7.23 7.49 12.16; H179 6.49 8.68 13.07"}, "notes_on_the_results": {"doubts": ["The path's start lies 0.52 eV above the adsorbed complex. No path up to it was converged, so a higher saddle may lie there."]}}], "rates": {"about": "Rates are by transition-state theory, from each named method's energies on r²SCAN+rVV10's structures, with a value for each temperature. The spread is the range of the methods' logarithms. rev-vdW-DF2 and optB88-vdW are close kin, so their agreement shows little. Gases are ideal, with their translation, rigid rotation, symmetry number and spin. Calculated vibrations are r²SCAN+rVV10's harmonic ones, of the whole molecule and of the surface's light atoms that it engages. A small imaginary one counts as real, and any under 50 cm⁻¹ is raised to that. Every site is taken to cover 0.2 nm², to match the calculated one, to ignore its neighbours and to trap each molecule that strikes it while it's empty. Desorption follows from that by detailed balance. “At once” marks a constant over kT/h, about 10¹³ s⁻¹, where this theory fails and no spread is given. A reaction's rate is how fast an unreacted site is converted for good, if that were its only reaction. A layer's group that leaves as a molecule counts as lost only once it's in the gas. The rate includes the wait for a molecule, so it can't exceed the collisions, and methods that all reach that limit may still differ on the barrier. Tunnelling, other conformers and a weakly bound molecule's free gliding are left out, so the spread isn't the whole error. These are single steps on an ideal face, and not rates of growth.", "celsius": [150, 250, 350, 450], "gas_pressure_Pa": 10, "log10_collisions_with_a_site_per_second": [5.3, 5.2, 5.2, 5.1], "the_whole_molecule": {"vibrations": "calculated", "entropy_of_adsorption_J_per_mol_K_at_250_C_and_1_bar": -63, "desorption": {"log10_prefactor_per_second_at_250_C": 12.3, "log10_rate_constant_per_second": {"r²SCAN+rVV10": [12.7, 12.6, 12.6, 12.5], "rev-vdW-DF2": [12.6, 12.5, 12.5, 12.4], "optB88-vdW": [12.3, 12.3, 12.3, 12.2], "spread": [0.4, 0.3, 0.3, 0.3]}}, "log10_share_of_sites_taken_if_it_did_not_react": {"r²SCAN+rVV10": [-7.4, -7.4, -7.4, -7.3], "rev-vdW-DF2": [-7.3, -7.3, -7.3, -7.3], "optB88-vdW": [-7.0, -7.1, -7.1, -7.1], "spread": [0.4, 0.3, 0.3, 0.2]}}, "reactions": [{"equation": "C₅H₇N₂* + H₂ → IMe + H*", "vibrations": "calculated", "over_its_transition_state_from_the_bound_molecule": {"log10_prefactor_per_second_at_250_C": 10.4, "arrhenius_activation_energy_eV_at_250_C": {"r²SCAN+rVV10": 0.66, "rev-vdW-DF2": 0.85, "optB88-vdW": 0.99}, "log10_rate_constant_per_second": {"r²SCAN+rVV10": [2.5, 4.0, 5.0, 5.8], "rev-vdW-DF2": [0.2, 2.2, 3.5, 4.4], "optB88-vdW": [-1.4, 0.9, 2.4, 3.5], "spread": [3.9, 3.1, 2.6, 2.3]}}, "log10_reverse_rate_constant_per_second": {"r²SCAN+rVV10": [-2.6, 0.5, 2.6, 4.1], "rev-vdW-DF2": [-3.8, -0.5, 1.8, 3.4], "optB88-vdW": [-5.2, -1.7, 0.8, 2.6], "spread": [2.6, 2.2, 1.8, 1.5]}, "desorption_of_its_by_product": {"log10_prefactor_per_second_at_250_C": 18.2, "arrhenius_activation_energy_eV_at_250_C": {"r²SCAN+rVV10": 1.26, "rev-vdW-DF2": 1.03, "optB88-vdW": 1.22}, "log10_rate_constant_per_second": {"r²SCAN+rVV10": [3.2, 6.1, 8.0, 9.4], "rev-vdW-DF2": [5.9, 8.2, 9.8, 10.9], "optB88-vdW": [3.6, 6.4, 8.3, 9.6], "spread": [2.7, 2.1, 1.8, 1.5]}}, "log10_chance_that_a_colliding_molecule_reacts_before_it_leaves": {"r²SCAN+rVV10": [-10.2, -8.6, -7.5, -6.7], "rev-vdW-DF2": [-12.3, -10.3, -9.0, -8.0], "optB88-vdW": [-13.6, -11.4, -9.9, -8.7], "spread": [3.4, 2.8, 2.4, 2.0]}, "log10_rate_per_site_per_second": {"r²SCAN+rVV10": [-4.9, -3.4, -2.3, -1.6], "rev-vdW-DF2": [-7.1, -5.1, -3.8, -2.8], "optB88-vdW": [-8.4, -6.2, -4.7, -3.6], "spread": [3.5, 2.8, 2.4, 2.0]}}]}, "notes_on_the_results": {"doubts": ["The layer is crowded, in that its weakest molecule gains 0.6 eV less than a lone one in r²SCAN+rVV10. Any one molecule's loss can relieve that, so a fast loss may only thin the layer."]}, "run_times": ["r²SCAN+rVV10 relaxation, with the learned potential PET-MAD choosing the steps, 6 runs (165 to 180 atoms): 189 to 1,174 s each on 16 vCPUs (AMD EPYC, Intel Xeon).", "r²SCAN+rVV10 single point, with a search for lower electronic states, 11 runs (165 to 180 atoms): 955 to 3,929 s each on 16 vCPUs (AMD EPYC, Intel Xeon).", "r²SCAN+rVV10 relaxation of a molecule in the DFT code, with the learned potential PET-MAD choosing the steps, 2 runs (2 to 15 atoms): 15 to 95 s each on 8 vCPUs (AMD EPYC, Intel Xeon).", "r²SCAN+rVV10 single point of a molecule in the DFT code, with a search for lower electronic states, 2 runs (2 to 15 atoms): 15 to 107 s each on 8 vCPUs (AMD EPYC, Intel Xeon).", "search for the step's paths with the learned potential PET-MAD and D3(BJ) (180 atoms): 5,983 s on 32 vCPUs (AMD EPYC).", "r²SCAN+rVV10 search for saddles and their ends in the DFT code, with the learned potential PET-MAD choosing the steps (180 atoms): 10,127 s on 16 vCPUs (Intel Xeon).", "anneals by molecular dynamics, and relaxations with a learned potential, and not DFT (165 atoms): 62 s on one shared H100.", "rev-vdW-DF2 single point, with a search for lower electronic states, 2 runs (165 to 178 atoms): 529 to 1,353 s each on 16 vCPUs (AMD EPYC, Intel Xeon).", "optB88-vdW single point, with a search for lower electronic states, 2 runs (165 to 178 atoms): 1,214 to 1,851 s each on 16 vCPUs (Intel Xeon).", "RPBE single point, with a search for lower electronic states, 2 runs (165 to 178 atoms): 1,311 to 1,973 s each on 16 vCPUs (Intel Xeon).", "rev-vdW-DF2 single point of a molecule in the DFT code, with a search for lower electronic states, 2 runs (2 to 15 atoms): 9 to 26 s each on 8 vCPUs (AMD EPYC).", "optB88-vdW single point of a molecule in the DFT code, with a search for lower electronic states, 2 runs (2 to 15 atoms): 10 to 25 s each on 8 vCPUs (AMD EPYC).", "RPBE single point of a molecule in the DFT code, with a search for lower electronic states, 2 runs (2 to 15 atoms): 5 to 13 s each on 8 vCPUs (AMD EPYC).", "rev-vdW-DF2 single points on 6 structures in the DFT code, with a search for lower electronic states (180 atoms): 10,095 s on 16 vCPUs (Intel Xeon).", "optB88-vdW single points on 6 structures in the DFT code, with a search for lower electronic states (180 atoms): 4,471 s on 16 vCPUs (Intel Xeon).", "RPBE single points on 6 structures in the DFT code, with a search for lower electronic states (180 atoms): 9,686 s on 16 vCPUs (Intel Xeon).", "r²SCAN+rVV10 force constants by finite differences in the DFT code, 7 runs (165 to 180 atoms): 975 to 8,405 s each on 16 vCPUs (AMD EPYC, Intel Xeon).", "r²SCAN+rVV10 force constants by finite differences in the DFT code, 2 runs (2 to 15 atoms): 29 to 570 s each on 8 vCPUs (AMD EPYC, Intel Xeon)."]}